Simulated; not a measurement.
{"material": "amorphous SiO₂/largely crystalline HfO₂ with an oxide layer of 50% Pr and 50% Zr", "family": "dipole layers between amorphous silica and largely crystalline hafnia", "design": {"dopant": "Zr", "codopant": "Pr", "share": 50}, "added_cations_1e14_per_cm2": {"Pr": 3.63, "Zr": 3.63}, "method": "Learned potentials made this structure. NEP89 quenched the two films, and PET-MAD relaxed them, and then, with every mass set to 25 u, melted the middle of the stack at 5000 K, held it at 3200 K for 4.5 ps, cooled it to 1400 K in 9 ps and then to 100 K, and relaxed it. r²SCAN in our DFT code at 500 eV (PAW, Γ point, dipole correction) then relaxed it for up to 12 steps, towards 0.12 eV/Å. Atoms tagged 0 stayed where the potentials put them, and those tagged 2 moved as one body. The undoped stacks' and crystalline oxides' values were calculated beforehand in our DFT code, with the same PAW files. A threshold shift is the vacuum step of a blank, which is the same stack with a layer of HfO₂, less this stack's. The learned potential is poor for open 4f shells, so it melted La in place of Pr, and only the DFT relaxation tells the two apart. There Pr is trivalent, with its 4f electrons held in the core, so their levels are left out of the gap.", "check_against_measurements": "This method missed its check: for six elements, differences between mean shifts were 0.32 V off, where 0.25 was allowed and predicting no change gives 0.44. That supports a large change's direction, and not its size. The other quantities are unchecked. No measured shift was compared for Pr. No measured shift was compared for Zr.", "limits": "There is no silicon channel, gate metal or fixed charge, and the layer was put at the interface by hand. The potentials have no explicit long-range electrostatics. PET-MAD's energies favour large dipoles more than r²SCAN's do, so it probably exaggerates differences between layers. The slab's free faces can set its gap. The melt's height is fixed by an assumed volume for each oxide, which the added thickness mostly repeats.", "note": "This is one small glass. Its step scatters from glass to glass by 0.6 to 1.2 V, depending on the layer, so only the mean of many is a prediction. A state's shares are as our DFT code divides it among the atoms, and another division would give other shares.", "caution": "Some of these results are doubtful; see the notes after them.", "zero_of_the_shifts": "The blank only adds HfO₂ to HfO₂, which should shift nothing, yet its vacuum step lies 0.26 ± 0.05 V from that of the stack with no layer, for an unknown cause. So the zero of these shifts is unsure by about that much, and those from the blank were mostly more negative than the measured ones.", "threshold_shift_of_all_cells_V": {"mean": -0.477, "standard_error": 0.066, "cells": 127, "mean_from_the_stack_with_no_layer": -0.214}, "r2SCAN": {"vacuum_step_hafnia_less_silica_eV": -0.472, "slab_gap_eV": 3.969, "highest_filled_state_shares": {"O": 0.96, "Si": 0.0, "Hf": 0.04, "Zr": 0.0, "Pr": 0.0}, "lowest_empty_state_shares": {"O": 0.38, "Si": 0.0, "Hf": 0.07, "Zr": 0.46, "Pr": 0.09}, "threshold_shift_V": -0.818, "largest_force_left_eV_per_angstrom": 0.182, "dopants": {"Pr": {"effective_coordination_number": 5.53, "oxygen_bond_angstrom": 2.405, "share_of_its_oxygens_on_Si": 0.27, "share_of_its_oxygens_on_Hf": 0.81}, "Zr": {"effective_coordination_number": 5.59, "oxygen_bond_angstrom": 2.127, "share_of_its_oxygens_on_Si": 0.05, "share_of_its_oxygens_on_Hf": 0.89}}, "Si_O_Si_bridges": 44, "oxygens_on_one_Si": 8, "O_O_bonds": 0}, "structure_from_the_learned_potentials": {"cell_angstrom": [10.5, 10.5, 29.0], "elements": "O Si O Si O O O Si Si Si Si O O O O O O O Si O O O O O O O O Si Si O O O Si Si Si Si O O O O O Si O Si Si O O Si O O O Si Si Si O O Si O O O O O O O O O O Si Si O O Si O O O Hf Hf O O O O Hf Hf O O Hf O O O Hf Hf O Hf O O O O O O Hf Hf Hf O Hf Hf O O O O O O O O O Hf Hf Hf O O O O Hf Hf O O O Hf O O Hf O Hf Hf O Hf O O O O Hf O O O O O Zr O Pr O Pr O O Zr O O O O Pr O Pr Zr Zr O O O O", "tags": "0001110010001000011100110010001011000011000011100001111111001111101111101221112211222212211111211122221112111111111222212222221111212121221222221111111111111111111111", "positions_angstrom": [[5.39, 8.342, 5.652], [2.246, 3.444, 5.736], [2.34, 6.485, 7.72], [2.315, 8.901, 11.388], [9.198, 5.156, 10.538], [5.952, 9.275, 12.664], [1.194, 2.421, 5.018], [0.856, 8.887, 6.234], [7.899, 4.448, 9.883], [4.861, 2.137, 6.35], [2.404, 6.354, 6.091], [0.125, 1.775, 7.344], [9.535, 9.586, 10.313], [1.341, 10.381, 5.797], [5.27, 7.155, 7.968], [6.27, 3.005, 6.362], [5.158, 4.375, 8.211], [3.29, 3.737, 9.86], [1.687, 1.272, 11.009], [5.674, 6.748, 12.44], [3.773, 2.955, 5.444], [7.704, 4.504, 8.246], [8.273, 6.328, 12.894], [3.637, 4.586, 12.451], [3.962, 6.274, 5.722], [1.108, 8.76, 7.832], [2.346, 8.067, 10.002], [6.443, 4.4, 7.215], [5.823, 9.786, 6.266], [7.312, 9.922, 5.677], [7.283, 0.378, 10.014], [1.628, 7.661, 5.496], [6.86, 5.645, 12.342], [6.89, 1.795, 10.693], [0.986, 2.712, 8.324], [5.941, 8.342, 8.823], [6.418, 5.698, 6.223], [5.719, 9.681, 7.894], [5.46, 1.001, 14.584], [0.822, 8.9, 12.085], [4.353, 1.982, 7.902], [0.433, 1.247, 5.84], [5.031, 0.62, 5.792], [8.786, 10.09, 6.23], [10.05, 9.922, 11.817], [5.227, 8.354, 10.278], [3.516, 8.3, 12.276], [1.553, 7.498, 8.734], [9.752, 8.802, 5.967], [9.444, 0.815, 5.378], [1.853, 4.984, 5.401], [2.686, 4.03, 11.345], [0.188, 5.159, 9.982], [5.104, 8.145, 11.895], [8.915, 10.106, 12.923], [0.264, 0.932, 11.749], [9.049, 6.289, 14.331], [5.481, 2.416, 10.173], [0.121, 3.906, 8.971], [8.699, 10.322, 7.845], [7.542, 8.355, 9.118], [6.773, 5.237, 10.736], [6.671, 4.341, 13.226], [0.345, 6.601, 9.298], [1.518, 1.725, 9.487], [2.088, 3.343, 7.335], [1.295, 4.875, 11.135], [8.281, 9.804, 9.309], [4.55, 3.126, 9.048], [8.027, 2.877, 10.297], [6.775, 1.629, 12.292], [5.295, 6.881, 6.366], [1.62, 7.206, 15.931], [7.715, 0.499, 23.978], [7.387, 9.249, 22.164], [6.504, 5.65, 19.631], [5.49, 0.743, 16.594], [1.325, 9.283, 17.702], [10.156, 0.504, 23.927], [4.859, 9.255, 21.968], [6.922, 4.172, 18.098], [0.047, 2.151, 19.689], [1.025, 3.999, 22.453], [2.464, 3.998, 23.979], [4.906, 7.504, 23.926], [8.861, 5.749, 23.553], [8.855, 3.485, 19.783], [7.715, 3.999, 23.982], [2.138, 2.249, 22.165], [1.858, 9.332, 19.582], [0.391, 8.889, 15.844], [0.092, 0.575, 15.531], [7.783, 3.994, 16.237], [6.12, 0.741, 20.311], [2.465, 0.498, 23.979], [1.111, 1.849, 18.0], [8.968, 1.166, 18.781], [9.27, 9.261, 17.052], [7.387, 2.25, 22.166], [3.61, 5.748, 23.554], [3.611, 9.248, 23.553], [6.275, 4.0, 22.454], [1.317, 7.596, 20.344], [7.265, 2.329, 19.174], [9.809, 5.182, 19.143], [2.137, 9.249, 22.165], [7.384, 10.246, 15.596], [6.08, 7.587, 20.291], [2.962, 4.899, 16.835], [0.837, 4.032, 20.231], [0.909, 0.478, 20.364], [0.901, 5.934, 18.206], [6.143, 3.773, 20.393], [4.953, 5.77, 18.458], [4.223, 1.975, 20.07], [1.024, 0.499, 22.454], [8.861, 2.25, 23.555], [10.156, 4.004, 23.923], [10.11, 2.256, 21.969], [8.236, 6.394, 18.95], [7.716, 7.499, 23.978], [1.025, 7.499, 22.451], [8.86, 9.249, 23.554], [2.465, 7.498, 23.977], [10.109, 9.258, 21.967], [10.109, 5.758, 21.968], [5.194, 9.329, 19.7], [9.552, 7.762, 14.778], [6.176, 9.741, 18.024], [4.598, 3.923, 17.427], [2.137, 5.748, 22.164], [6.988, 0.088, 13.574], [6.275, 7.499, 22.453], [3.431, 3.574, 19.293], [6.274, 0.498, 22.452], [8.668, 2.506, 15.182], [7.388, 5.748, 22.167], [10.156, 7.504, 23.924], [3.597, 8.284, 18.828], [3.61, 2.248, 23.555], [4.86, 2.255, 21.97], [4.905, 4.003, 23.926], [4.906, 0.501, 23.925], [4.859, 5.758, 21.969], [3.696, 0.007, 17.145], [2.07, 1.243, 16.386], [1.368, 3.078, 15.388], [10.393, 2.737, 13.818], [5.798, 4.086, 15.802], [7.269, 8.024, 16.688], [9.664, 4.38, 17.258], [10.241, 5.16, 14.474], [8.916, 0.716, 16.7], [7.948, 5.902, 15.511], [3.868, 2.32, 16.196], [2.633, 10.478, 11.088], [5.242, 2.065, 18.346], [2.769, 5.829, 19.595], [2.207, 2.519, 11.921], [4.855, 3.193, 13.839], [1.086, 5.16, 16.314], [3.297, 8.543, 16.589], [3.511, 0.121, 19.965], [2.195, 9.763, 15.295], [5.078, 8.26, 15.937], [7.247, 1.907, 17.111]]}, "structure_after_r2SCAN": {"cell_angstrom": [10.5, 10.5, 29.0], "elements": "O Si O Si O O O Si Si Si Si O O O O O O O Si O O O O O O O O Si Si O O O Si Si Si Si O O O O O Si O Si Si O O Si O O O Si Si Si O O Si O O O O O O O O O O Si Si O O Si O O O Hf Hf O O O O Hf Hf O O Hf O O O Hf Hf O Hf O O O O O O Hf Hf Hf O Hf Hf O O O O O O O O O Hf Hf Hf O O O O Hf Hf O O O Hf O O Hf O Hf Hf O Hf O O O O Hf O O O O O Zr O Pr O Pr O O Zr O O O O Pr O Pr Zr Zr O O O O", "tags": "0001110010001000011100110010001011000011000011100001111111001111101111101221112211222212211111211122221112111111111222212222221111212121221222221111111111111111111111", "positions_angstrom": [[5.39, 8.342, 5.652], [2.246, 3.444, 5.736], [2.34, 6.485, 7.72], [2.307, 8.907, 11.386], [9.186, 5.129, 10.55], [6.007, 9.159, 12.602], [1.194, 2.421, 5.018], [0.856, 8.887, 6.234], [7.883, 4.445, 9.873], [4.861, 2.137, 6.35], [2.404, 6.354, 6.091], [0.125, 1.775, 7.344], [9.571, 9.575, 10.242], [1.341, 10.381, 5.797], [5.27, 7.155, 7.968], [6.27, 3.005, 6.362], [5.158, 4.375, 8.211], [3.262, 3.741, 9.831], [1.676, 1.269, 10.981], [5.506, 6.647, 12.359], [3.773, 2.955, 5.444], [7.704, 4.504, 8.246], [8.108, 6.475, 12.721], [3.633, 4.558, 12.416], [3.962, 6.274, 5.722], [1.108, 8.76, 7.832], [2.337, 8.065, 10.004], [6.443, 4.4, 7.215], [5.823, 9.786, 6.266], [7.312, 9.922, 5.677], [7.28, 0.372, 9.99], [1.628, 7.661, 5.496], [6.768, 5.64, 12.243], [6.872, 1.785, 10.667], [0.986, 2.712, 8.324], [5.941, 8.342, 8.823], [6.418, 5.698, 6.223], [5.719, 9.681, 7.894], [5.394, 0.883, 14.431], [0.81, 8.906, 12.066], [4.353, 1.982, 7.902], [0.433, 1.247, 5.84], [5.031, 0.62, 5.792], [8.786, 10.09, 6.23], [10.048, 9.917, 11.753], [5.189, 8.354, 10.25], [3.498, 8.32, 12.28], [1.553, 7.498, 8.734], [9.752, 8.802, 5.967], [9.444, 0.815, 5.378], [1.853, 4.984, 5.401], [2.664, 4.033, 11.325], [0.17, 5.166, 9.977], [5.067, 8.101, 11.862], [8.887, 10.072, 12.81], [0.234, 0.942, 11.685], [8.85, 6.32, 14.16], [5.455, 2.413, 10.168], [0.121, 3.906, 8.971], [8.699, 10.322, 7.845], [7.538, 8.347, 9.118], [6.72, 5.257, 10.631], [6.749, 4.299, 13.091], [0.332, 6.601, 9.283], [1.534, 1.708, 9.455], [2.088, 3.343, 7.335], [1.278, 4.882, 11.124], [8.28, 9.793, 9.298], [4.534, 3.133, 9.041], [8.008, 2.873, 10.282], [6.74, 1.608, 12.253], [5.295, 6.881, 6.366], [1.54, 7.265, 15.602], [7.496, 0.423, 23.653], [7.168, 9.173, 21.839], [6.282, 5.561, 19.305], [5.456, 0.441, 16.394], [1.277, 9.312, 17.371], [9.936, 0.428, 23.602], [4.639, 9.179, 21.643], [6.698, 4.102, 17.795], [-0.21, 2.104, 19.42], [0.805, 3.922, 22.128], [2.245, 3.921, 23.655], [4.686, 7.427, 23.601], [8.641, 5.673, 23.228], [8.62, 3.488, 19.475], [7.496, 3.922, 23.657], [1.918, 2.172, 21.84], [1.691, 9.265, 19.294], [0.3, 8.944, 15.558], [-0.016, 0.573, 15.157], [7.592, 3.956, 15.963], [5.895, 0.683, 20.02], [2.246, 0.422, 23.654], [0.532, 1.726, 17.552], [8.712, 1.077, 18.692], [9.293, 9.344, 16.897], [7.168, 2.174, 21.841], [3.39, 5.672, 23.229], [3.391, 9.171, 23.228], [6.055, 3.924, 22.129], [1.129, 7.525, 20.023], [7.044, 2.264, 18.909], [9.582, 5.171, 18.816], [1.918, 9.173, 21.84], [7.423, 10.191, 15.447], [5.874, 7.484, 19.995], [2.731, 4.913, 16.668], [0.624, 3.999, 19.872], [0.739, 0.437, 20.018], [0.634, 5.987, 17.867], [5.877, 3.689, 20.074], [4.71, 5.669, 18.197], [4.033, 1.878, 19.74], [0.804, 0.423, 22.129], [8.642, 2.173, 23.23], [9.936, 3.928, 23.598], [9.89, 2.18, 21.644], [7.993, 6.382, 18.558], [7.496, 7.422, 23.654], [0.806, 7.423, 22.126], [8.641, 9.172, 23.229], [2.245, 7.421, 23.652], [9.89, 9.182, 21.642], [9.889, 5.682, 21.643], [5.013, 9.23, 19.45], [9.351, 7.762, 14.699], [6.178, 9.635, 17.914], [4.374, 3.81, 17.097], [1.918, 5.671, 21.84], [6.983, 0.024, 13.511], [6.055, 7.423, 22.128], [3.166, 3.407, 18.92], [6.055, 0.422, 22.128], [8.486, 2.453, 14.928], [7.168, 5.672, 21.842], [9.937, 7.428, 23.599], [3.437, 8.23, 18.51], [3.391, 2.172, 23.23], [4.64, 2.178, 21.646], [4.686, 3.927, 23.601], [4.686, 0.424, 23.6], [4.639, 5.681, 21.644], [3.522, 0.088, 16.936], [1.881, 1.261, 16.075], [1.134, 3.15, 15.182], [10.2, 2.772, 13.574], [5.607, 4.068, 15.517], [7.386, 8.042, 16.582], [9.448, 4.358, 16.958], [10.034, 5.191, 14.197], [8.96, 0.816, 16.574], [7.741, 5.915, 15.317], [3.584, 2.391, 15.793], [2.628, 10.484, 11.076], [5.064, 1.962, 18.001], [2.524, 5.713, 19.216], [2.179, 2.52, 11.884], [4.885, 3.039, 13.626], [0.923, 5.208, 16.006], [3.186, 8.625, 16.316], [3.322, 0.031, 19.703], [2.12, 9.841, 14.999], [5.074, 8.758, 15.788], [7.156, 1.825, 16.875]]}, "notes_on_the_results": {"known_limit": "Where our DFT code holds a lanthanide's 4f shell in the core, it uses pslibrary's PAW files with an added f projector. That projector was set by agreement with VASP, so a repeat in VASP isn't wholly independent. "}, "run_times": ["melt and quench of 2 cells with the learned potential PET-MAD, 64 runs (166 atoms): 2,256 to 5,454 s each on 4 vCPUs (AMD EPYC, Intel Xeon).", "r²SCAN relaxation in our DFT code, 128 runs (166 atoms): 138 to 1,035 s each on 16 vCPUs (AMD EPYC, Intel Xeon).", "HSE06 single point in our DFT code, 4 runs (166 atoms): 427 to 1,024 s each on 16 vCPUs (AMD EPYC, Intel Xeon)."]}